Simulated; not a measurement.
{"formula": "Ba2CaIn2O6", "space_group": "I4/mmm", "property": "lattice thermal conductivity", "of": {"temperature_K": 300}, "method": {"name": "harmonic phonons by finite displacements in r²SCAN", "program": "Our DFT code for the forces and phonopy 4.13 for the interpolation, with our own scripts for the force constants and sums", "known_error": "In our tests of r²SCAN, 11 of 136 crystals with a measured structure had an imaginary mode, and in 7 crystals whose lowest mode was at 20i to 73i cm⁻¹, VASP's lay within 9 cm⁻¹ of it."}, "notes": ["Wavevectors q are in the reciprocal axes of the conventional cell.", "The remaining notes are on the crystal's structure and ground state.", "The gap of an oxide of Zn, Cd, In or tetravalent Sn in r²SCAN is often half the real one."], "values": {"conductivity_W_per_m_K": null}, "structure": {"cell": {"a": 4.124, "c": 20.668}, "sites": [["Ba", "4e", 0, 0, 0.1803], ["Ca", "2a", 0, 0, 0], ["In", "4e", 0, 0, 0.4074], ["O", "4e", 0, 0, 0.3054], ["O", "8g", 0, 0.5, 0.0725]], "relaxed_in": "r²SCAN", "starting_structure": "a calculated one from the Open Quantum Materials Database"}, "ground_state": {"method": "r²SCAN", "program": "our DFT code", "energy_above_hull_meV_per_atom": 35, "magnetic_order": "none"}, "notes_on_the_results": {"notes": ["No conductivity was calculated, since the Boltzmann equation needs every phonon to be real.", "There are imaginary modes at 1 of the 4 wavevectors that were calculated. The lowest calculated mode is 104i cm⁻¹ at q = (1/2, 1/2, 0). It has 100% of its kinetic energy on O, and moves the atoms mostly perpendicular to c. O moves furthest. So the crystal would distort at 0 K, unless zero-point motion prevents it. Heat can make such a structure stable, which harmonic phonons can't show."]}, "run_times": {"this_property": ["Our DFT code, r²SCAN single point (11 atoms, 200 k-points): 13 s on 4 vCPUs (AMD EPYC).", "Our DFT code, r²SCAN single point, 33 runs: from 7 s (11 atoms, 200 k-points) to 24 s (22 atoms, 100 k-points) on 16 vCPUs (AMD EPYC), summing to 8.8 min.", "Our DFT code, r²SCAN DFPT permittivity and Born charges with their ground state (11 atoms, 100 k-points, further k-points of its own for the field's response): 13 s on 16 vCPUs (AMD EPYC).", "phonopy, phonon spectrum and thermal properties from given force constants (11 atoms): 3 s on 4 vCPUs (AMD EPYC).", "phonopy, phonon density of states from given force constants (11 atoms): 2 s on 4 vCPUs (AMD EPYC).", "Together these used 2.4 vCPU-hours."]}}